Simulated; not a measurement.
{"formula": "CeOsGeH2", "space_group": "Cmcm", "property": "band gap", "method": {"name": "HSE06, without phonons or spin–orbit coupling", "program": "dft", "known_error": "In our tests HSE06 closed several narrow gaps, of up to 0.3 eV, and an optical one of 0.75 eV. A zero can also be false where the real crystal has a lower symmetry."}, "notes": ["The run keeps the crystal's symmetry, so it could miss a gap that needs orbitals or charges to order.", "The remaining notes are on the crystal's structure and ground state.", "r²SCAN leaves the 4f electron of trivalent Ce at the Fermi level, which can make an insulator a metal. A partly filled 4f shell has several states in r²SCAN, and a calculation can end in one that is up to 0.1 eV per atom above the lowest.", "r²SCAN can give a metal moments that are too large, or that the real one lacks, and can choose the wrong order."], "caution": "The crystal's structure or ground state is in some doubt; see the notes after the results.", "values": {"band_gap_eV": 0.0, "sizes_of_the_largest_moments_within_atomic_spheres_μB": {"Ce": 0.91}}, "structure": {"cell": {"a": 4.033, "b": 10.74, "c": 5.953}, "sites": [["Ce", "4c", 0, 0.2986, 0.25], ["Os", "4a", 0, 0, 0], ["Ge", "4c", 0, 0.578, 0.25], ["H", "8f", 0, 0.1567, 0.557]], "relaxed_in": "r²SCAN", "starting_structure": "a calculated one from the Alexandria database"}, "ground_state": {"method": "r²SCAN", "program": "dft", "energy_above_hull_meV_per_atom": 28, "band_gap_eV": 0.0, "band_gap_with_spin_orbit_eV": 0.0, "magnetic_order": "ferromagnetic", "kind_of_order_is_decided_in_this_method": false}, "notes_on_the_results": {"notes": ["Neither spin has a gap at the Fermi level in HSE06.", "The remaining notes are on the crystal's structure and ground state.", "The magnetic order is undecided, since the lowest states are too close to rank with confidence."]}, "run_times": {"this_property": ["HSE06 single point with band energies, 2 runs (10 atoms, 144 k-points, bands at 12 k-points, spin-polarised): 9.9 to 11 min each on 16 vCPUs (Intel Xeon).", "PBEsol+U single point, 2 runs (10 atoms, 32 k-points, spin-polarised): 13 to 20 s each on 4 vCPUs (Intel Xeon).", "PBEsol+U search for the lowest filling of the orbitals (10 atoms, 32 k-points, spin-polarised, light settings): 13 s on 4 vCPUs (Intel Xeon).", "Together these used 5.7 vCPU-hours."]}}